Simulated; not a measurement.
{"formula": "Ru2VSi", "space_group": "Fm-3m", "property": "an error bar on a formation energy", "method": {"name": "BEEF-vdW's ensemble, starting from the crystal as relaxed in r²SCAN", "program": "VASP 6.6.1", "settings": {"compare": "elements"}, "run_in": "BEEF-vdW", "as_run": ["Energies in BEEF-vdW, by VASP. Each spread is one standard deviation over its ensemble of functionals, with the structures and densities held.", "The crystal was relaxed again in BEEF-vdW, from its ground state's magnetic order, and its volume grew by 2.3%."], "by_quantity": ["formation energy: BEEF-vdW, with its ensemble's spread"], "in_general": "The crystal, its elements and competing phases are relaxed in BEEF-vdW, which has an ensemble of variants (Wellendorff et al., 2012). All variants are GGAs with the same dispersion, so their spread misses shared errors. Of our 124 nonmagnetic compounds, 65% had a measured enthalpy within one spread. BEEF-vdW's formation enthalpies averaged 0.18 eV per atom too shallow for insulators, 0.12 for carbides, nitrides and borides, and about right for intermetallics. VASP gives the energies, their parts, forces and stresses, and ASE makes the ensemble's members from the parts. Our own scripts step the structures to their minima, take differences between phases, and work out the members' spread and shares."}, "notes": ["Energies in BEEF-vdW, by VASP. Each spread is one standard deviation over its ensemble of functionals, with the structures and densities held.", "It wasn't set against any competing phase.", "All the ensemble's functionals are GGAs, so its spread leaves out what a U or exact exchange would do to d or f electrons with moments. Our 124 test compounds had no moments."], "structure": {"cell": {"a": 5.897}, "sites": [["Ru", "8c", 0.25, 0.25, 0.25], ["V", "4a", 0, 0, 0], ["Si", "4b", 0.5, 0.5, 0.5]], "relaxed_in": "r²SCAN", "starting_structure": "a calculated one from the Materials Project"}, "values": {"formation_energy_in_BEEF-vdW_in_eV_per_atom": -0.563, "spread_of_the_formation_energy_over_BEEF-vdW's_ensemble_in_eV_per_atom": 0.117}, "notes_on_the_results": {"notes": ["The crystal was relaxed again in BEEF-vdW, from its ground state's magnetic order, and its volume grew by 2.3%.", "Formation energy: −0.563 eV per atom, with a spread of 0.117, from hcp Ru (space group P6_3/mmc), bcc V (space group Im-3m) and Si (space group Fd-3m)."], "on_the_method": {"uncertainty_of_the_calculation": {"formation energy": "0.12 eV per atom"}}}, "run_times": {"this_calculation": ["VASP, BEEF-vdW single point, 2 runs (8 atoms, spin-polarised): 33 s (75 k-points, light settings) and 2.7 min (490 k-points) on 16 vCPUs (Intel Xeon).", "The learned potential PET-OMat, finite-difference Hessian to precondition DFT's relaxation (8 atoms): 9 s on 4 vCPUs (Intel Xeon).", "VASP, BEEF-vdW relaxation (8 atoms, 245 k-points, spin-polarised, 3 steps): 3.9 min on 16 vCPUs (Intel Xeon).", "VASP, BEEF-vdW single point with its error ensemble, 4 runs: from 22 s (1 atom, 20×20×20 k-mesh) to 3.6 min (8 atoms, 490 k-points, spin-polarised) on 16 vCPUs, summing to 4.8 min.", "Together these used 3.2 vCPU-hours."]}}